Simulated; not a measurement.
{"formula": "SiC", "crystal": "3C-SiC", "space_group": "F-43m", "property": "how much a point defect lowers the lattice thermal conductivity", "of": {"defect": "Pt on C's site", "site": "4c (0.25, 0.25, 0.25)", "charge": 1, "unpaired_electrons": 1, "guest's_distance_from_that_site_in_r²SCAN_Å": 0.31, "masses_amu": {"Pt": 195.1, "C": 12.0}, "1e20_per_cm3_as_percent_of_the_atoms": 0.1}, "series": ["Defects on C's site in 3C-SiC, at a charge of +1, as scatterers of heat", "Pt on C's site in 3C-SiC, at each charge, as a scatterer of heat", "Pt on C's site in different crystals, at a charge of +1, as a scatterer of heat"], "method": {"programs": "VASP 6.6.1 for the forces, phono3py 4.13 for three-phonon scattering and the Boltzmann equation, FourPhonon 1.3 for four-phonon scattering, and our own scripts for the sum over the three lowest branches, isotope scattering (by Tamura's formula), relaxations, force constants and T-matrix", "steps": ["The defect's spin and starting structure were taken from a separate search of ours in VASP, among several structures. By that search's energies in r²SCAN, set against HSE06's band edges, this is its stable charge for Fermi levels from 1.89 to 2.13 eV above the valence-band top, in a gap of 2.23 eV.", "It was relaxed in r²SCAN in supercells of 64 and 216 sites, and from r²SCAN's structure in HSE06 and in PBEsol in 64, each at that method's own lattice constants, in a uniform background charge, with its spin held. Since one k-point can distort a defect in the small supercell, r²SCAN relaxed it there with 4 symmetric ones, and the force that one alone then leaves was taken out of the other two methods' first relaxations. Its distances and stretching constants are given for the large supercell in r²SCAN, and for the small one in the other two. ", "In each of those, force constants were calculated for the guest and its first neighbours, and for any far-moved or spin-bearing atoms and their neighbours, by moves of ±0.02 Å, with symmetry used for equivalent atoms. In r²SCAN's small supercell that was done for the nearest 17 atoms, out to about the second neighbours, and every method takes the outer ones' part from there. HSE06 and PBEsol take the change from the small supercell to the large one from r²SCAN. Further out, to about 8 Å, the change in the force constants comes from the defect's strain and the pure crystal's third-order constants.", "Each phonon's rate of scattering is the T-matrix's, which holds to all orders for one defect in an endless crystal (after Mingo and others, 2010). It's averaged over the defect's orientations, multiplied by the concentration, and added to the phonon's other rates. A rate that is given for a frequency is a weighted mean over the phonons within about 12% of it, each scaled to it as the fourth power (or within about 20% and as the square, for the pure crystal's). So near a sharp resonance it can be far from the rate at that very frequency. Mass and bonds interfere, so their separate parts don't add up to the whole. A resonance here is a frequency at which one scattering channel's phase shift rises through an odd multiple of π/2, where that channel scatters as strongly as it can. It may be sharp or very broad, and is counted only if the shift goes on by at least 0.1π before it falls back. The shifts are found with the crystal's spectrum smoothed over about 0.2% of its highest frequency, so a resonance that needs a sharper feature of that spectrum, such as a flat band's edge, isn't counted. In 200 tests on coarser grids of frequencies and wavevectors, 96% gave the same result within 3%. In the others the lowest resonance moved by up to 60%, or was found on only one grid.", "The pure crystal was relaxed in each method, at 0 K and with no thermal expansion. HSE06's was relaxed in r²SCAN with the hybrid's change in the forces and stress added, as found in a supercell of 64 atoms.", "Its harmonic force constants come from moving each atom by ±0.02 Å, in r²SCAN in a supercell of 216 atoms. HSE06's and PBEsol's are those, plus the method's own difference from r²SCAN in 64 atoms. Each supercell has one k-point, away from Γ, and a cutoff of 420 eV. The dipoles' long-range part has VASP's Born charges in PBEsol, and the electronic permittivity in r²SCAN from our DFT code. It's multiplied by 1.02 in HSE06 and 0.92 in PBEsol, as fitted to their distant force constants.", "Its third- and fourth-order constants were fitted to the forces in small, randomly shaken supercells, in r²SCAN and in PBEsol. HSE06 has no fit of its own. It takes r²SCAN's, with the third order multiplied by 1.02, the ratio of the two methods' cubic forces in one shaken supercell.", "The conductivity is the lattice's alone, with three-phonon, four-phonon and natural isotope scattering, and is a mean over directions unless one is named. Relaxation times were summed over a mesh of 29,791 wavevectors, except in the three lowest branches, which our own script summed over 6,000 distinct ones that crowd towards Γ. There the three- and four-phonon rates are interpolated, with the three-phonon ones near Γ calculated on meshes two and four times as fine. For longer waves than were calculated, both are taken to fall as the square of the frequency. What the full solution of the Boltzmann equation adds to the relaxation times' result was taken from a mesh of 9,261 wavevectors, and the tunnelling between branches was added."], "known_error": "This method missed our pass mark against measurements at 300 K. For 11 impurities that give few free carriers, r²SCAN's added thermal resistivity is typically off by a factor of 1.6, either way, where the mark was 1.5. The worst three are off by 2.5 to 3, and the conductivity itself typically by 22%. Of 21 pairs of their samples that differ clearly, 15 are in the right order. A twelfth impurity gave no result. It's much worse for dopants that give free carriers. For five in Si, 3C-SiC and GaN, the measured added resistivity is typically four times r²SCAN's, and can be far more, probably because the carriers' own scattering is left out. So these values aren't those of a crystal with that many free carriers. The change in the force constants is cut off beyond the nearest atoms, in every method alike. Against r²SCAN's own forces for a frozen sound wave, on ten dopants, that put the bonds' part of the scattering off by about 10% in the middle of the acoustic band, and by a typical factor of 1.5 (2.7 at worst) at the lowest frequencies tested, either way. Against published calculations of 12 defects, r²SCAN's added resistivity is within 40% for nine. For three shallow dopants it's about two to four times smaller than theirs, which we haven't explained."}, "results": {"r²SCAN": {"mean_conductivity_at_300_K_without_free_carriers_W_per_m_K": {"pure": 477, "1e17 per cm³": 473, "1e18 per cm³": 447, "1e19 per cm³": 340, "1e20 per cm³": 137, "1e21 per cm³": 29.3}, "defects_per_cm3_that_lower_it_by": {"a tenth": 1.9e+18, "half": 3.2e+19}, "with_1e20_defects_per_cm3": {"fall_at_300_K_percent": 71, "added_thermal_resistivity_at_300_K_m_K_per_kW": 5.2, "conductivity_at_300_K_with_part_of_the_scattering_W_per_m_K": {"the change of mass alone": 145, "the change of the bonds alone": 249}, "other_conductivities_W_per_m_K": {"at 200 K": {"pure": 921, "with_defects": 160}, "at 400 K": {"pure": 317, "with_defects": 119}, "at 600 K": {"pure": 190, "with_defects": 93.4}, "with boundaries that limit free paths to 20 nm, at 300 K": {"pure": 37.9, "with_defects": 29.1}, "with boundaries that limit free paths to 100 nm, at 300 K": {"pure": 115, "with_defects": 62.1}, "with boundaries that limit free paths to 1000 nm, at 300 K": {"pure": 282, "with_defects": 94.7}}, "below_which_half_of_the_heat_is_carried_by_relaxation_times_at_300_K": {"frequency_THz": {"pure": 5.7}, "free_path_nm": {"pure": 470}}, "mean_scattering_rates_of_phonons_at_300_K_per_ns": {"2 THz": {"by_the_defects": 12, "by_their_mass_alone": 4.7, "by_their_bonds_alone": 0.12, "in_the_pure_crystal": 1.9}, "3 THz": {"by_the_defects": 780, "by_their_mass_alone": 66, "by_their_bonds_alone": 0.73, "in_the_pure_crystal": 9.2}, "4 THz": {"by_the_defects": 87, "by_their_mass_alone": 860, "by_their_bonds_alone": 3.3, "in_the_pure_crystal": 8.1}, "6 THz": {"by_the_defects": 49, "by_their_mass_alone": 130, "by_their_bonds_alone": 110, "in_the_pure_crystal": 25}, "8 THz": {"by_the_defects": 100, "by_their_mass_alone": 65, "by_their_bonds_alone": 140, "in_the_pure_crystal": 28}, "12 THz": {"by_the_defects": 120, "by_their_mass_alone": 79, "by_their_bonds_alone": 95, "in_the_pure_crystal": 100}}}, "lowest_resonance": {"frequency_THz": 2.6}, "the_guest's_neighbours": [{"to": "3 Si", "distance_Å": 2.24, "stretching_constant_eV_per_Å2": 14.5}, {"to": "1 Si", "distance_Å": 2.28, "stretching_constant_eV_per_Å2": 12.8}], "C's_neighbours_in_the_pure_crystal": [{"to": "4 Si", "distance_Å": 1.89, "stretching_constant_eV_per_Å2": 10.0}], "principal_stiffnesses_against_moving_that_atom_alone_eV_per_Å2": {"Pt": [21.6, 21.6, 25.4], "C in the pure crystal": [25.4, 25.4, 25.4]}}, "HSE06": {"mean_conductivity_at_300_K_without_free_carriers_W_per_m_K": {"pure": 517, "1e17 per cm³": 512, "1e18 per cm³": 484, "1e19 per cm³": 365, "1e20 per cm³": 141, "1e21 per cm³": 29.9}, "defects_per_cm3_that_lower_it_by": {"a tenth": 1.9e+18, "half": 3e+19}, "with_1e20_defects_per_cm3": {"fall_at_300_K_percent": 73, "added_thermal_resistivity_at_300_K_m_K_per_kW": 5.1, "conductivity_at_300_K_with_part_of_the_scattering_W_per_m_K": {"the change of mass alone": 151, "the change of the bonds alone": 254}, "other_conductivities_W_per_m_K": {"at 200 K": {"pure": 986, "with_defects": 163}, "at 400 K": {"pure": 344, "with_defects": 124}, "at 600 K": {"pure": 207, "with_defects": 98.3}, "with boundaries that limit free paths to 20 nm, at 300 K": {"pure": 39.1, "with_defects": 29.8}, "with boundaries that limit free paths to 100 nm, at 300 K": {"pure": 121, "with_defects": 64.1}, "with boundaries that limit free paths to 1000 nm, at 300 K": {"pure": 305, "with_defects": 98.5}}, "below_which_half_of_the_heat_is_carried_by_relaxation_times_at_300_K": {"frequency_THz": {"pure": 5.8}, "free_path_nm": {"pure": 510}}, "mean_scattering_rates_of_phonons_at_300_K_per_ns": {"2 THz": {"by_the_defects": 13, "by_their_mass_alone": 4.7, "by_their_bonds_alone": 0.14, "in_the_pure_crystal": 1.9}, "3 THz": {"by_the_defects": 890, "by_their_mass_alone": 65, "by_their_bonds_alone": 0.84, "in_the_pure_crystal": 8.5}, "4 THz": {"by_the_defects": 70, "by_their_mass_alone": 840, "by_their_bonds_alone": 4.0, "in_the_pure_crystal": 7.4}, "6 THz": {"by_the_defects": 50, "by_their_mass_alone": 130, "by_their_bonds_alone": 110, "in_the_pure_crystal": 22}, "8 THz": {"by_the_defects": 110, "by_their_mass_alone": 66, "by_their_bonds_alone": 140, "in_the_pure_crystal": 28}, "12 THz": {"by_the_defects": 130, "by_their_mass_alone": 78, "by_their_bonds_alone": 97, "in_the_pure_crystal": 91}}}, "lowest_resonance": {"frequency_THz": 2.6}, "the_guest's_neighbours": [{"to": "3 Si", "distance_Å": 2.24, "stretching_constant_eV_per_Å2": 14.8}, {"to": "1 Si", "distance_Å": 2.26, "stretching_constant_eV_per_Å2": 13.6}], "C's_neighbours_in_the_pure_crystal": [{"to": "4 Si", "distance_Å": 1.88, "stretching_constant_eV_per_Å2": 10.5}], "principal_stiffnesses_against_moving_that_atom_alone_eV_per_Å2": {"Pt": [20.7, 20.7, 25.6], "C in the pure crystal": [26.1, 26.1, 26.1]}}, "PBEsol": {"no_result": "Relaxed in PBEsol with 4 symmetric k-points, the guest moved onto its site, with four equal bonds. That is probably those k-points' doing, since a partly filled shell of levels should push it off the site, as in r²SCAN and HSE06. So no values are given."}}, "agreement": "At 300 K, 1e20 of these defects per cm³ lower the mean conductivity by 71% in r²SCAN and 73% in HSE06. So the methods agree closely on the added resistivity, whose largest value is 1.01 times the smallest. Beside that of the C that it replaces, the guest's mean stiffness is 10% lower in r²SCAN and 15% lower in HSE06. In r²SCAN and HSE06 the change of mass alone scatters more than that of the bonds. The lowest resonance is at 2.6 THz in r²SCAN and 2.6 THz in HSE06.", "structure": {"host": {"cell_in_Å": {"r²SCAN": {"a": 4.354}, "HSE06": {"a": 4.344}, "PBEsol": {"a": 4.358}}, "sites_in_r²SCAN": [["Si", "4a", 0.0, 0.0, 0.0], ["C", "4c", 0.25, 0.25, 0.25]], "starting_structure": "a measured one from the Crystallography Open Database"}, "the_guest's_place_in_r²SCAN_as_fractions_of_the_cell": [0.209, 0.291, 0.291], "nearby_atoms_in_r²SCAN_in_Å_from_the_guest_with_x_along_a_and_y_in_the_plane_of_a_and_b": [["Pt", 0.0, 0.0, 0.0], ["Si", -1.03, -1.41, -1.41], ["Si", 1.41, 1.03, -1.41], ["Si", 1.41, -1.41, 1.03], ["Si", -1.31, 1.31, 1.31], ["C", -2.05, 2.05, -0.22], ["C", -2.05, -0.22, 2.05], ["C", 0.22, 2.05, 2.05], ["C", 2.39, 2.03, -0.18], ["C", -2.03, -2.39, -0.18], ["C", -2.03, -0.18, -2.39], ["C", 0.18, 2.03, -2.39], ["C", 2.39, -0.18, 2.03], ["C", 0.18, -2.39, 2.03]]}, "notes": {"on all the methods": ["These values are for this defect alone, spread at random, with no clusters or precipitates. The higher concentrations may be far more than the crystal can dissolve.", "A charged defect comes with free carriers or with other defects that balance its charge, and their own scattering is left out, as is any heat that carriers conduct. For a shallow dopant, the free carriers can scatter more than the dopant does.", "The charge's pull on the ions is included only within the supercell. In 16 tests in r²SCAN, carrying it on to 11 Å by Coulomb's law typically raised the added resistivity by about 10% (from −4 to +21%), so it's probably a little low here, unless other charges screen that pull. The rates at the lowest frequencies typically rose by half, and at most nearly threefold, while some others fell. In 56 more tests it moved the lowest resonance by over 10% in about a tenth, and at most by a factor of two.", "Scattering by the defect's spin, or by its hopping between equivalent distortions, is left out.", "Spin–orbit coupling is left out.", "In r²SCAN, the added resistivity at 1e20 per cm³ changes by 8% without the finest mesh of wavevectors, by relaxation times, and by 0.34% if the second neighbours' own force constants come from the strain alone.", "In the small supercell, one k-point leaves a force of up to 0.19 eV/Å in r²SCAN on the structure that was relaxed with several. So the defect feels its periodic images strongly there, and the other methods' differences from r²SCAN are less sure.", "The pure crystal's own force constants and scattering rates were calculated once beforehand, in 93 core-hours, which the runs below leave out.", "VASP prints its BRMIX warning once in a charged cell's first, rough run, since that starts from neutral atoms' density. That one is harmless."]}, "run_times": ["r²SCAN relaxation in VASP, 4 runs (64 to 216 atoms): 74 to 1,625 s each on 32 vCPUs (AMD EPYC).", "r²SCAN relaxation in VASP (64 atoms): 169 s on 16 vCPUs (AMD EPYC).", "r²SCAN force constants in VASP (64 atoms): 2,298 s on 16 vCPUs (AMD EPYC).", "the change in the force constants, and the supercell's stability, 5 runs: 2 to 3 s each on 4 vCPUs (AMD EPYC, Intel Xeon).", "r²SCAN force constants in VASP, 4 runs (216 atoms): 1,513 to 1,992 s each on 32 vCPUs (AMD EPYC, Intel Xeon).", "the T-matrix, and the Boltzmann equation in phono3py, 3 runs: 307 to 378 s each on 16 vCPUs (AMD EPYC, Intel Xeon).", "the scattering's phase shifts, for any resonances, 3 runs: 62 to 81 s each on 16 vCPUs (AMD EPYC, Intel Xeon).", "HSE06 relaxation in VASP (64 atoms): 443 s on 16 vCPUs (Intel Xeon).", "HSE06 single point, with the orbitals' phases, in VASP (64 atoms): 123 s on 16 vCPUs (AMD EPYC).", "HSE06 force constants in VASP, 2 runs (64 atoms): 635 to 1,861 s each on 16 vCPUs (AMD EPYC, Intel Xeon).", "PBEsol relaxation in VASP, 3 runs (64 atoms): 31 to 286 s each on 16 vCPUs (AMD EPYC).", "PBEsol force constants in VASP, 2 runs (64 atoms): 790 to 1,035 s each on 16 vCPUs (AMD EPYC, Intel Xeon).", "PBEsol relaxation in VASP, 2 runs (64 atoms): 397 to 442 s each on 32 vCPUs (AMD EPYC)."]}